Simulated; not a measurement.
{"formula": "Ca2Pd5Cu2In", "space_group": "P4/mbm", "property": "dilute substitutional solute", "of": {"solute": "Si"}, "method": {"name": "r²SCAN supercell, relaxed in a fixed cell and corrected for its strain", "program": "dft", "known_error": "In pure non-magnetic metals, plain r²SCAN missed 22 measured heats of solution by 0.13 eV on average and up to 0.5, 32 changes of volume by 0.6 Å³ and up to 3.8, with transition metals' the worst, and 18 bindings with a vacancy by 0.07 eV and up to 0.2, and all three heats at saturation were 0.3 to 0.7 eV too high; no compound was checked."}, "notes": ["One atom of Si took the place of one of Cu or Pd or In or Ca in a supercell of 60 atoms that repeats every 9.5 Å, and the atoms were relaxed in the fixed cell. Each of five unlike sites was calculated.", "An element's sites are numbered in the order in which the structure lists them."], "caution": "Some of these results are doubtful; see the notes after them.", "structure": {"cell": {"a": 9.48, "c": 3.837}, "sites": [["Ca", "4g", 0.1741, 0.6741, 0], ["Pd", "2c", 0, 0.5, 0.5], ["Pd", "8j", 0.0676, 0.2075, 0.5], ["Cu", "4g", 0.3768, 0.8768, 0], ["In", "2a", 0, 0, 0]], "relaxed_in": "r²SCAN", "starting_structure": "a calculated one from the Alexandria database"}, "values": {"replaces": "Cu", "heat_of_solution_from_its_element_eV": -1.32, "chemical_potential_of_the_replaced_atom_for_that_heat_from_its_element_eV": -0.03, "heat_of_solution_at_saturation_eV": 0.3, "change_of_volume_Å3_per_solute_atom": 0.6}, "ground_state": {"method": "r²SCAN", "program": "dft", "energy_above_hull_meV_per_atom": 0, "magnetic_order": "none"}, "notes_on_the_results": {"notes": ["Its heat of solution on Cu is −1.32 eV, counted from Si (space group Fd-3m), so dissolving it gives off heat. That is for the growth of the host that favours the solute most, with a chemical potential, counted from the element at 0 K, of −0.03 eV for Cu, in equilibrium with solid CaPd₂ from the Materials Project, solid CaPd₃In₂ from our own calculations and solid Pd₂CuIn from OQMD. The heat would be −0.48 eV on Pd1, −0.38 eV on In, −0.02 eV on Pd2 and 0.89 eV on Ca, in the growth that favours each. So those differences needn't be site preferences. The Si prefers the site of Cu to that of Pd1 by 0.93 eV where the host is grown poorest in Cu, the site of Cu to that of Pd1 by 0.82 eV where it is poorest in Pd, and the site of Cu to that of In by 0.91 eV where it is poorest in In or Ca. At saturation the heat on Cu is 0.30 eV, with chemical potentials, counted from the elements at 0 K, of −1.59 eV for Si and 0.00 eV for Cu, in equilibrium with elemental Cu, solid CaPd₃In₂ from our own calculations, solid Ca₂Pd₆Si from Alexandria and solid Ca₂Pd₃Cu from Alexandria. That heat depends on how stable solid CaPd₃In₂, solid Ca₂Pd₆Si and solid Ca₂Pd₃Cu really are, for which only a predicted structure was used. The higher the heat at saturation, the less dissolves.", "With the Si on Cu, relaxing moves the nearest atoms: 6 Pd by 0.12 Å inwards on average; 3 Ca by 0.12 Å outwards. The Si ends 0.04 Å off the site, and as nearest neighbours has 6 Pd at 2.43 Å and 3 Ca at 2.88 to 2.96 Å. By the cell's stress and the host's bulk modulus, each atom of Si would swell the crystal by 0.6 Å³, or 4% of a mean atom's volume. This state has no moments, and no run started with one on the solute.", "On Pd1 the Si would change the volume by −2.4 Å³, and has 4 Cu at 2.39 Å, 4 Pd at 2.71 Å and 4 Ca at 3.15 Å. On In it would change the volume by −10.0 Å³, and has 8 Pd at 2.69 Å. On Pd2 it would change the volume by −1.3 Å³, and has 2 Cu at 2.39 Å, 4 Pd at 2.64 to 2.91 Å and 2 In at 2.94 Å. On Ca it would change the volume by −7.4 Å³, ends 0.69 Å off the site, and has 3 Cu at 2.35 to 2.63 Å and 4 Pd at 2.59 to 2.61 Å.", "No site between the atoms was calculated. Each cell was relaxed again after the Si had been pushed 0.3 Å off its place, so that no symmetry could hold it. That lowered the cell's energy by 0.06 eV for the lone Si on Ca, and the results above are for that form. A lower form may still have been missed. Zero-point motion and the entropy of vibrations are left out."]}, "run_times": {"this_property": ["Choice of a supercell: 3 s on 16 vCPUs (AMD EPYC).", "r²SCAN single point, 15 runs: from 31 s (20 atoms, 450 k-points) to 8.9 min (60 atoms, 150 k-points) on 16 vCPUs, summing to 48 min.", "r²SCAN relaxation in a fixed cell, 16 runs (60 atoms, 3×3×3 k-mesh): from 34 s to 4.1 min (both of those: 5 steps) on 16 vCPUs, summing to 31 min.", "Together these used 21 vCPU-hours.", "Its runs, timed or not, include those on the perfect crystal, but not any shared ones behind its elements' energies and its competing phases."]}}